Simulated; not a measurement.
{"formula": "SrCa4Mg", "space_group": "Pmma", "property": "electric field gradients and quadrupole couplings", "method": {"name": "r²SCAN", "program": "dft", "known_error": "In our tests on 74 crystals, none a known magnet or with a U, 83 quadrupole couplings lay typically 10% from the measured ones, but small ones can be far off, and in four salts with nearly degenerate d orbitals Fe's Mössbauer splittings were mostly 1.6 to 3 times too large."}, "notes": ["The gradients are for atoms at rest. Vzz is the tensor's principal value of largest size. A coupling is the size of eQVzz/h, for the isotope's tabulated quadrupole moment Q (Stone, IAEA, INDC(NDS)-0833, 2021). A site's number counts its element's sites in the structure's order."], "caution": "Some of these results are doubtful; see the notes after them.", "values": {"sites": {"Sr": {"Vzz_1e21_V_per_m2": 2.21, "asymmetry": 0.62, "isotope": "87Sr", "quadrupole_coupling_size_MHz": 16.3, "highest_NQR_line_MHz": 2.63}, "Ca1": {"Vzz_1e21_V_per_m2": -1.15, "asymmetry": 0.93, "isotope": "43Ca", "quadrupole_coupling_size_MHz": 1.13, "highest_NQR_line_MHz": 0.22}, "Ca2": {"Vzz_1e21_V_per_m2": 0.24, "asymmetry": 0.59, "isotope": "43Ca", "quadrupole_coupling_size_MHz": 0.238, "highest_NQR_line_MHz": 0.049}, "Ca3": {"Vzz_1e21_V_per_m2": 0.47, "asymmetry": 0.65, "isotope": "43Ca", "quadrupole_coupling_size_MHz": 0.466, "highest_NQR_line_MHz": 0.095}, "Mg": {"Vzz_1e21_V_per_m2": 0.78, "asymmetry": 0.5, "Vzz_axis": "along b", "isotope": "25Mg", "quadrupole_coupling_size_MHz": 3.74, "highest_NQR_line_MHz": 1.07}}}, "structure": {"cell": {"a": 12.067, "b": 4.153, "c": 10.135}, "sites": [["Sr", "2e", 0.25, 0, 0.4308], ["Ca", "2a", 0, 0, 0], ["Ca", "2f", 0.25, 0.5, 0.0823], ["Ca", "4j", 0.0425, 0.5, 0.6874], ["Mg", "2e", 0.25, 0, 0.8077]], "relaxed_in": "r²SCAN", "starting_structure": "a calculated one from the Alexandria database"}, "ground_state": {"method": "r²SCAN", "program": "dft", "energy_above_hull_meV_per_atom": 45, "magnetic_order": "ferrimagnetic"}, "notes_on_the_results": {"notes": ["The run for the nuclei lost most of the crystal's weak moments, so its values aren't those of the magnetic state.", "At Sr, Ca1, Ca2 and Ca3, a coarser mesh of k-points may change the gradient by up to a quarter, or by 0.04 × 10²¹ V/m² where it is small.", "Where the asymmetry is near 1, Vzz's sign and axis say little.", "The remaining notes are on the crystal's structure and ground state.", "The crystal's relaxation moved far from the starting structure.", "Another structure of this formula, one from Alexandria in space group P4/mmm, lies 22 meV per atom below the crystal.", "DFT often gives a metal weak moments that the real one lacks, so this one's may not be real."]}, "run_times": {"this_property": ["r²SCAN single point with electric field gradients, 2 runs (12 atoms, spin-polarised): 2.3 min (192 k-points) and 5.3 min (390 k-points) on 16 vCPUs (Intel Xeon)."]}}